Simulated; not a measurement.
{"formula": "PuMg2H7", "space_group": "P4_12_12", "property": "band gap", "method": {"name": "HSE06, without phonons or spin–orbit coupling", "program": "dft", "known_error": "We have no test on such magnets, and in our tests on four magnetic dioxides of actinides HSE06 missed the measured gap by 0.3 eV on average."}, "notes": ["Spin–orbit coupling, which is left out, splits the 5f bands of plutonium, and may change this gap markedly.", "HSE06 with spin–orbit coupling isn't set up here for magnets.", "The remaining notes are on the crystal's structure and ground state.", "A partly filled 5f shell has several states in r²SCAN, and a calculation can end in one that is up to 0.1 eV per atom above the lowest, with another gap and another ranking of the magnetic orders.", "r²SCAN puts the filled 5f levels of plutonium too high and the empty ones too low, so the real gap may be much wider than r²SCAN's.", "r²SCAN can choose the wrong magnetic order, or give one to a crystal that really has none."], "caution": "The crystal's structure or ground state is in some doubt; see the notes after the results.", "structure": {"cell": {"a": 6.183, "c": 9.191}, "sites": [["Pu", "4a", 0.2345, 0.2345, 0], ["Mg", "8b", 0.03, 0.7402, 0.8998], ["H", "4a", 0.7475, 0.7475, 0], ["H", "8b", 0.0257, 0.9559, 0.3776], ["H", "8b", 0.0643, 0.4219, 0.8249], ["H", "8b", 0.161, 0.6896, 0.4987]], "relaxed_in": "r²SCAN", "starting_structure": "a guess, made by putting other elements into another crystal's structure, and relaxing or resizing it with learned potentials"}, "values": {"band_gap_eV": 2.25, "gap_type": "direct", "valence_top_at": "M", "conduction_bottom_at": "M", "least_direct_gap_eV": 2.25, "band_gap_with_spin_orbit_eV": null}, "ground_state": {"method": "r²SCAN", "program": "dft", "energy_above_hull_meV_per_atom": 13, "band_gap_eV": 0.29, "band_gap_with_spin_orbit_eV": 0.0, "magnetic_order": "ferromagnetic"}, "notes_on_the_results": {"notes": ["Both edges belong to the majority spin.", "The remaining notes are on the crystal's structure and ground state.", "The ground state's moments on plutonium are the spins alone, without the orbital moments that spin–orbit coupling brings. The real moments on plutonium, and their order, may be quite different, or they may vanish."]}, "run_times": {"this_property": ["HSE06 single point, 2 runs (40 atoms, 32 k-points, spin-polarised): 7.6 to 11 min each on 16 vCPUs.", "PBEsol+U single point, 2 runs (40 atoms, 8 k-points, spin-polarised): 31 to 37 s each on 4 vCPUs (Intel Xeon).", "PBEsol+U search for the lowest filling of the orbitals (40 atoms, 8 k-points, spin-polarised, light settings): 3.8 min on 4 vCPUs (Intel Xeon).", "Together these used 5.3 vCPU-hours."]}}